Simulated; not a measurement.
{"fragment": "CH3CH2O", "formula": "C2H5O", "covered_by": "(EtCp)*, 3 in the cell, or 1.9 a nm²", "abbreviations": {"EtCp": "ethylcyclopentadienyl, C7H9"}, "face": "Ir(111)", "about": "Part of a network of reactions for the thermal atomic layer deposition of Ir on itself. The slab was cut from the crystal at rev-vdW-DF2's lattice (a = 3.859 Å), and is 11.1 Å thick, with its lowest 67% of atoms held. In rev-vdW-DF2's tests of this slab with Cl, CO and an adatom, a finer k-mesh than the energies' moved an energy of adsorption by up to 0.02 eV (1.0%), a wider cell (where the site was the same) by 0.05 eV (2.3%), and more held layers by 0.06 eV (2.9%), where the percentages are of those energies' mean size.", "method": "Plane-wave PAW DFT in our DFT code. rev-vdW-DF2 made the structures and vibrations, from starts that learned potentials proposed, and r²SCAN+rVV10, optB88-vdW and RPBE are single points on those structures. optB88-vdW is close kin to rev-vdW-DF2, so their agreement shows little. RPBE has no dispersion, so it binds large fragments too weakly, to the slab and to each other. A star marks what is adsorbed. Energies are electronic, with no zero-point energy unless they say so. PET-MAD ran with D3 dispersion. The slab is Ir150, with its lowest 100 atoms held, in a cell of 1.61 nm² by 30 Å, with a dipole correction. Its k-mesh is 2×2 shifted for structures and 3×3 shifted for energies, which are extrapolated from a Gaussian smearing of 0.2 eV. Each energy had a search for lower electronic states. rev-vdW-DF2's also tested for a magnet, and the other methods have spin only where it found one. In a bond or a structure the slab's atoms are marked (s) and the layer's (l), and z is from the slab's highest atom under the layer alone. Atoms count as bonded within 1.22 times the sum of their covalent radii plus 0.1 Å, and hollows of different stacking aren't told apart. Wavenumbers are with the slab held still, so by the reduced mass the stretch of a bond to one of its atoms is too low, by up to about half where that atom is much the lighter. The layer is held still too, so the stretch of a heavy atom's bond to one of its light atoms can be several times too low. The layer's copies are spectators, and whatever the equation names is added to them. Every structure has that same count, which stay whole on the slab but are arranged anew, and its energy is taken against the layer alone, as its own search arranged it, which needn't be the lowest way. What is added can squeeze the spectators into the rest of a small cell, which can cost more than on a wide face at this coverage. Only a metal atom that is added, bare or in a complex, may bond to spectators, and not if one of its ligands is their like. Any other bond to one counts as another species, and so as another step. Whether such a layer would form, or last at a process's temperature, isn't tested here.", "the_layer_alone_in_rev-vdW-DF2": {"copies_by_their_bonds": {"C to 1 Ir (×5)": 3}}, "known_errors": ["Against 9 binding energies of H, O and small molecules on Ru, Rh and Ir, derived from measurements, the mean absolute error was 0.33 eV (29% of the mean size) in rev-vdW-DF2, 0.49 (43%) in r²SCAN+rVV10, 0.33 (29%) in optB88-vdW and 0.29 (25%) in RPBE. In rev-vdW-DF2, all of them were too strong. RPBE's error is mostly that of NH₃ and two alkanes, which it binds too weakly or not at all. In rev-vdW-DF2, 7 differences between them of over 0.2 eV (0.61 on average) were 25% off, and 100% had the right sign. So rev-vdW-DF2 missed our pass mark (0.2 eV and 25%, with differences under 50% off and 85% right in sign). Trends between faces are barely tested. No measured case had a halogen, a precursor or a large ligand, or was on Mo or a compound.", "That check is of clean faces. Among spectators only two values were checked, water's binding among O on Ru and CO's barrier to burning among O on Rh (with 0.44 of a layer, against the measured 0.5), and the mean absolute error was 0.18 eV (20% of the mean size) in rev-vdW-DF2, 0.33 (37%) in r²SCAN+rVV10, 0.18 (21%) in optB88-vdW and 0.27 (30%) in RPBE. These are too few for a pass.", "A lower arrangement may exist. A fragment that is no step's reactant has seldom had such a start.", "Of 161 random states and tops on covered faces, a search twice as long from another seed found one lower by over 0.1 eV for 29 (18%), by 1.12 eV at most, and only a higher one for 25. It found one for 1 of the 2 that had none.", "In 14 random cases with no spin in the narrower cells, VASP's r²SCAN+rVV10 gave the saddles' heights over their two ends within 0.008 eV of this program's on average (1.0% of their mean size), and 0.04 eV at worst."], "search": "The learned potential PET-MAD relaxed 73 starts, and then 32 changes to the lowest. Some were set aside, as it bonded to a spectator (10 starts); it broke up (2 starts). Another learned potential relaxed the lowest again. DFT relaxed 4 of the proposed structures.", "reaction": "2 CH4(g) + H2O(g) → CH3CH2O* + 2.5 H2(g)", "its_energy_eV": {"covered": {"rev-vdW-DF2": 1.52, "r²SCAN+rVV10": 1.57, "optB88-vdW": 1.4, "RPBE": 2.82, "range": "1.42 eV, 78% of their mean size (0.17 eV without RPBE)", "signs": "agree"}, "clean": {"rev-vdW-DF2": 1.48, "r²SCAN+rVV10": 1.48, "optB88-vdW": 1.4, "RPBE": 2.64}}, "rise_from_the_clean_face_eV": {"rev-vdW-DF2": 0.04, "r²SCAN+rVV10": 0.09, "optB88-vdW": -0.01, "RPBE": 0.18, "range": "0.19 eV, of values near zero (0.10 eV without RPBE)", "signs": "too near zero to tell"}, "in_rev-vdW-DF2": {"bonded": "O to 1 Ir", "bonded_on_the_clean_face": "O to 3 Ir", "bonds_to_the_slab_Å": {"O8–Ir(s)": [2.03]}, "own_bonds_Å": {"C1–H2": 1.1, "C1–H3": 1.1, "C1–H4": 1.1, "C1–C5": 1.52, "C5–H6": 1.12, "C5–H7": 1.12, "C5–O8": 1.4}, "bader_charge_e": -0.48, "bader_charges_e": {"C1": 0.02, "H2": -0.01, "H3": -0.0, "H4": -0.01, "C5": 0.53, "H6": -0.01, "H7": -0.02, "O8": -0.98}, "work_function_eV": {"the_layer_alone": 3.85, "with_it": 3.86}, "wavenumbers_cm-1": "66 77 168 217 224 256 275 549 788 881 1016 1079 1105 1211 1291 1342 1408 1423 1443 2739 2751 2932 2998 3004", "to_the_nearest_spectators_Å": ["O8–H(l) 2.00", "H7–H(l) 2.20", "O8–H(l) 2.22"], "structure_Å": "C1 0.00 0.00 4.04; H2 -0.18 -1.07 4.24; H3 0.99 0.26 4.45; H4 -0.76 0.59 4.58; C5 -0.06 0.28 2.55; H6 0.07 1.38 2.35; H7 -1.08 0.06 2.15; O8 0.90 -0.48 1.88; Ir(s) 1.01 -0.37 -0.15; H(l) 2.47 0.68 2.34; H(l) -1.99 -1.92 2.47; H(l) 0.91 -2.67 2.25"}, "notes": ["Some of the clean face's values are from a cell of another width."], "run_times": ["a search for a fragment's layers with the learned potential PET-MAD (262 atoms): 4,219 s on 16 vCPUs (AMD EPYC).", "anneals by molecular dynamics, and relaxations with a learned potential, and not DFT (198 atoms): 129 s on one shared H100.", "relaxations with a learned potential, and not DFT, 2 runs (198 to 206 atoms): 2 s each on one shared H100.", "rev-vdW-DF2 relaxation of a slab in our DFT code, 8 runs (198 to 206 atoms): 288 to 1,440 s each on 16 vCPUs (AMD EPYC, Intel Xeon).", "a run of our DFT code that needed more memory, 2 runs (198 atoms): 354 to 375 s each on 16 vCPUs (AMD EPYC).", "rev-vdW-DF2 single point on a slab in our DFT code, with a search for lower electronic states, 3 runs (198 to 206 atoms): 757 to 1,034 s each on 32 vCPUs (AMD EPYC).", "a search for a fragment's poses with the learned potential PET-MAD (158 atoms): 1,256 s on 16 vCPUs (AMD EPYC).", "a search for a fragment's poses among spectators with the learned potential PET-MAD (206 atoms): 1,343 s on 16 vCPUs (Intel Xeon).", "r²SCAN+rVV10 single point on a slab in our DFT code, with a search for lower electronic states (198 atoms): 1,107 s on 16 vCPUs (AMD EPYC).", "optB88-vdW single point on a slab in our DFT code, with a search for lower electronic states (198 atoms): 340 s on 16 vCPUs (AMD EPYC).", "RPBE single point on a slab in our DFT code, with a search for lower electronic states (198 atoms): 311 s on 16 vCPUs (AMD EPYC).", "rev-vdW-DF2 single point on a slab in our DFT code, with a search for lower electronic states (198 atoms): 130 s on 16 vCPUs (AMD EPYC).", "rev-vdW-DF2 force constants of an adsorbate by finite differences in our DFT code, 2 runs (206 atoms): 1,579 to 2,571 s each on 16 vCPUs (AMD EPYC, Intel Xeon).", "r²SCAN+rVV10 single point on a slab in our DFT code, with a search for lower electronic states (206 atoms): 385 s on 32 vCPUs (AMD EPYC).", "optB88-vdW single point on a slab in our DFT code, with a search for lower electronic states (206 atoms): 201 s on 32 vCPUs (Intel Xeon).", "RPBE single point on a slab in our DFT code, with a search for lower electronic states (206 atoms): 213 s on 32 vCPUs (Intel Xeon)."]}